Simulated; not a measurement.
{"formula": "SrInF5", "space_group": "C2/c", "property": "Seebeck coefficient against doping and temperature", "of": {"carriers": "electrons"}, "method": {"name": "Boltzmann equation at a constant relaxation time, on r²SCAN's bands with spin–orbit coupling", "program": "The DFT code and BoltzTraP2 26.3.1", "known_error": "In our only tests with gaps over 1 eV in r²SCAN, on three oxides and TiCoSb, whose gaps reach 2.2 eV, it fell short of all 14 measured coefficients, typically by a third."}, "notes": ["BoltzTraP2 interpolated the bands from 109 k-points that symmetry leaves distinct, and misses further points near the edges by about 3 meV.", "Each mass is that of one parabolic band with as many electrons and the same conductivity or Seebeck coefficient.", "The values without an axis are for grains of all orientations side by side. In so low a symmetry the axes are the conductivity's principal ones, which are found anew at each doping and temperature.", "While one sign of carrier conducts, the coefficient depends on how the relaxation time changes with energy, and not on its length. The second set of values has scattering in proportion to the density of states, which in doped crystals missed measurements by more, nearly always falling short, and sometimes had the wrong sign.", "The highest power factor is sought among the dopings of 10¹⁷ to 10²¹ per cm³ that give the coefficient the carriers' own sign, and leave the Fermi level within 0.5 eV of the gap.", "Doping only moves the Fermi level in the static crystal's bands, which is crude at 10²¹ per cm³. Phonon drag and polarons are left out, and whether the crystal can be so doped or so heated isn't calculated.", "The remaining notes are on the crystal's structure and ground state.", "The gap of a halide in r²SCAN is typically 25 to 35% too narrow, by our tests."], "caution": "Some of these results are doubtful; see the notes after them.", "values": {"net_doping_per_cm3": [1e+18, 1e+19, 1e+20, 1e+21], "seebeck_coefficient_microvolt_per_K": {"300 K": [-434, -241, -84, null], "600 K": [-524, -328, -147, null], "900 K": [-578, -380, -192, -60]}, "seebeck_coefficient_with_scattering_by_density_of_states_microvolt_per_K": {"300 K": [-384, -196, -56, null], "600 K": [-474, -279, -107, null], "900 K": [-526, -329, -145, -21]}, "seebeck_coefficient_by_axis_microvolt_per_K": {"best conducting": {"300 K": [-435, -242, -85, null], "600 K": [-526, -330, -150, null], "900 K": [-582, -385, -198, -72]}, "second": {"300 K": [-433, -240, -83, null], "600 K": [-522, -326, -144, null], "900 K": [-576, -379, -191, -55]}, "third": {"300 K": [-433, -240, -84, null], "600 K": [-523, -327, -146, null], "900 K": [-574, -376, -188, -48]}}, "conductivity_over_relaxation_time_1e18_per_ohm_m_s": {"300 K": [0.044, 0.44, 4.3, null], "600 K": [0.043, 0.43, 4.1, null], "900 K": [0.041, 0.41, 4.0, 33]}, "conductivity_over_relaxation_time_by_axis_1e18_per_ohm_m_s": {"best conducting": {"300 K": [0.046, 0.46, 4.5, null], "600 K": [0.045, 0.45, 4.4, null], "900 K": [0.044, 0.44, 4.3, 41]}, "second": {"300 K": [0.044, 0.43, 4.2, null], "600 K": [0.042, 0.42, 4.0, null], "900 K": [0.04, 0.4, 3.9, 31]}, "third": {"300 K": [0.043, 0.43, 4.1, null], "600 K": [0.041, 0.41, 4.0, null], "900 K": [0.04, 0.4, 3.8, 29]}}, "fermi_level_above_the_conduction_band_bottom_eV": {"300 K": [-0.06, 0.0, 0.12, null], "600 K": [-0.19, -0.06, 0.1, null], "900 K": [-0.33, -0.15, 0.07, 0.49]}, "conductivity_mass_in_electron_masses": {"300 K": [0.64, 0.64, 0.66, null], "600 K": [0.66, 0.66, 0.68, null], "900 K": [0.68, 0.68, 0.7, 0.84]}, "seebeck_mass_in_electron_masses": {"300 K": [0.63, 0.63, 0.64, null], "600 K": [0.63, 0.63, 0.64, null], "900 K": [0.64, 0.64, 0.65, 0.68]}, "highest_power_factor_over_relaxation_time_1e10_W_per_m_K2_s": {"300 K": 3.3, "600 K": 9.0, "900 K": 16}, "doping_at_that_power_factor_per_cm3": {"300 K": 4e+19, "600 K": 1e+20, "900 K": 2e+20}, "seebeck_coefficient_at_that_power_factor_microvolt_per_K": {"300 K": -130, "600 K": -137, "900 K": -136}, "gap_of_these_bands_eV": 5.99}, "structure": {"cell": {"a": 9.679, "b": 6.948, "c": 8.185, "beta": 115.09}, "sites": [["Sr", "4e", 0, 0.4575, 0.25], ["In", "4a", 0, 0, 0], ["F", "4e", 0, 0.0839, 0.25], ["F", "8f", 0.0089, 0.2977, 0.9716], ["F", "8f", 0.2307, 0.0175, 0.6183]], "relaxed_in": "r²SCAN", "starting_structure": "a calculated one from the Alexandria database"}, "ground_state": {"method": "r²SCAN", "program": "dft", "energy_above_hull_meV_per_atom": 47, "magnetic_order": "none"}, "notes_on_the_results": {"notes": ["The bands have a gap of 5.99 eV, against a gap of 5.99 eV without spin–orbit coupling.", "Within 0.3 eV of their bottom, the conduction bands have minima at Γ (one valley).", "A null Seebeck coefficient at one doping is where the Fermi level would lie over 0.5 eV beyond the gap, which wasn't calculated."]}, "run_times": {"this_property": ["r²SCAN+SOC single point with band energies, 3 runs (14 atoms, 45 k-points): from 9 s (bands at 5 k-points) to 28 s (bands at 81 k-points) on 16 vCPUs (AMD EPYC), summing to 56 s.", "BoltzTraP2, band interpolation and Boltzmann transport (14 atoms, 21 bands, 109 irreducible k-points): 11 s on 4 vCPUs (AMD EPYC).", "BoltzTraP2, band interpolation and search for valleys (14 atoms, 21 bands, 109 irreducible k-points): 4 s on 4 vCPUs (AMD EPYC).", "Together these used 16 vCPU-minutes."]}}